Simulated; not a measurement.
{"fragment": "CH3OH", "formula": "CH4O", "covered_by": "CO*, 6 in the cell, or 6.0 a nm²", "face": "Rh(111)", "about": "Part of a network of reactions for the thermal atomic layer deposition of Rh on itself. The slab was cut from the crystal at rev-vdW-DF2's lattice (a = 3.811 Å), and is 6.6 Å thick, with its lowest 50% of atoms held. In rev-vdW-DF2's tests of this slab with Cl, CO and an adatom, a finer k-mesh than the energies' moved an energy of adsorption by up to 0.01 eV (0.6%), a wider cell (where the site was the same) by 0.04 eV (2.1%), and more held layers by 0.06 eV (3.0%), where the percentages are of those energies' mean size. The clean slab has no moment in rev-vdW-DF2, but r²SCAN+rVV10 has a magnetic state that is 3 meV an atom lower, which isn't used.", "method": "Plane-wave PAW DFT in our DFT code. rev-vdW-DF2 made the structures and vibrations, from starts that learned potentials proposed, and r²SCAN+rVV10, optB88-vdW and RPBE are single points on those structures. optB88-vdW is close kin to rev-vdW-DF2, so their agreement shows little. RPBE has no dispersion, so it binds large fragments too weakly, to the slab and to each other. A star marks what is adsorbed. Energies are electronic, with no zero-point energy unless they say so. PET-MAD ran with D3 dispersion. The slab is Rh64, with its lowest 32 atoms held, in a cell of 1.01 nm² by 25 Å, with a dipole correction. Its k-mesh is 2×2 shifted for structures and 3×3 shifted for energies, which are extrapolated from a Gaussian smearing of 0.2 eV. Each energy had a search for lower electronic states. rev-vdW-DF2's also tested for a magnet, and the other methods have spin only where it found one. In a bond or a structure the slab's atoms are marked (s) and the layer's (l), and z is from the slab's highest atom under the layer alone. Atoms count as bonded within 1.22 times the sum of their covalent radii plus 0.1 Å, and hollows of different stacking aren't told apart. Wavenumbers are with the slab held still, so by the reduced mass the stretch of a bond to one of its atoms is too low, by up to about half where that atom is much the lighter. The layer is held still too, so the stretch of a heavy atom's bond to one of its light atoms can be several times too low. The layer's copies are spectators, and whatever the equation names is added to them. Every structure has that same count, which stay whole on the slab but are arranged anew, and its energy is taken against the layer alone, as its own search arranged it, which needn't be the lowest way. What is added can squeeze the spectators into the rest of a small cell, which can cost more than on a wide face at this coverage. Only a metal atom that is added, bare or in a complex, may bond to spectators, and not if one of its ligands is their like. Any other bond to one counts as another species, and so as another step. Whether such a layer would form, or last at a process's temperature, isn't tested here.", "the_layer_alone_in_rev-vdW-DF2": {"copies_by_their_bonds": {"C to 3 Rh": 6}}, "known_errors": ["Against 9 binding energies of H, O and small molecules on Ru, Rh and Ir, derived from measurements, the mean absolute error was 0.33 eV (29% of the mean size) in rev-vdW-DF2, 0.49 (43%) in r²SCAN+rVV10, 0.33 (29%) in optB88-vdW and 0.29 (25%) in RPBE. In rev-vdW-DF2, all of them were too strong. RPBE's error is mostly that of NH₃ and two alkanes, which it binds too weakly or not at all. In rev-vdW-DF2, 7 differences between them of over 0.2 eV (0.61 on average) were 25% off, and 100% had the right sign. So rev-vdW-DF2 missed our pass mark (0.2 eV and 25%, with differences under 50% off and 85% right in sign). Trends between faces are barely tested. No measured case had a halogen, a precursor or a large ligand, or was on Mo or a compound.", "That check is of clean faces. Among spectators only two values were checked, water's binding among O on Ru and CO's barrier to burning among O on Rh (with 0.44 of a layer, against the measured 0.5), and the mean absolute error was 0.18 eV (20% of the mean size) in rev-vdW-DF2, 0.33 (37%) in r²SCAN+rVV10, 0.18 (21%) in optB88-vdW and 0.27 (30%) in RPBE. These are too few for a pass.", "A lower arrangement may exist. A fragment that is no step's reactant has seldom had such a start.", "Of 161 random states and tops on covered faces, a search twice as long from another seed found one lower by over 0.1 eV for 29 (18%), by 1.12 eV at most, and only a higher one for 25. It found one for 1 of the 2 that had none.", "In 14 random cases with no spin in the narrower cells, VASP's r²SCAN+rVV10 gave the saddles' heights over their two ends within 0.008 eV of this program's on average (1.0% of their mean size), and 0.04 eV at worst."], "search": "The learned potential PET-MAD relaxed 56 starts, and then 32 changes to the lowest. Another learned potential relaxed the lowest again. DFT relaxed 5 of the proposed structures.", "reaction": "CH3OH(g) → CH3OH*", "its_energy_eV": {"covered": {"rev-vdW-DF2": -1.09, "r²SCAN+rVV10": -1.31, "optB88-vdW": -1.15, "RPBE": -0.24, "range": "1.07 eV, 113% of their mean size (0.22 eV without RPBE)", "signs": "agree"}, "clean": {"rev-vdW-DF2": -0.66, "r²SCAN+rVV10": -0.82, "optB88-vdW": -0.7, "RPBE": -0.03}}, "rise_from_the_clean_face_eV": {"rev-vdW-DF2": -0.43, "r²SCAN+rVV10": -0.48, "optB88-vdW": -0.45, "RPBE": -0.21, "range": "0.27 eV, 69% of their mean size (0.05 eV without RPBE)", "signs": "agree"}, "in_rev-vdW-DF2": {"bonded": "O to 1 Rh", "bonded_on_the_clean_face": "O to 1 Rh", "bonds_to_the_slab_Å": {"O5–Rh(s)": [2.18]}, "own_bonds_Å": {"C1–H2": 1.1, "C1–H3": 1.09, "C1–H4": 1.1, "C1–O5": 1.45, "O5–H6": 0.99}, "bader_charge_e": 0.14, "bader_charges_e": {"C1": 0.44, "H2": 0.04, "H3": 0.06, "H4": 0.05, "O5": -1.06, "H6": 0.6}, "work_function_eV": {"the_layer_alone": 6.9, "with_it": 6.22}, "wavenumbers_cm-1": "89 115 154 168 193 301 599 959 1097 1127 1368 1416 1430 1440 2955 3031 3083 3384", "to_the_nearest_spectators_Å": ["H6–O(l) 1.84", "H3–O(l) 2.55", "H2–O(l) 2.77"], "structure_Å": "C1 0.00 0.00 3.06; H2 0.52 0.96 2.91; H3 -1.08 0.12 2.93; H4 0.20 -0.38 4.07; O5 0.45 -1.00 2.11; H6 1.31 -1.37 2.41; Rh(s) 0.38 -0.83 -0.06; O(l) 2.89 -2.31 2.47; O(l) -2.22 2.36 2.50; O(l) 2.92 2.28 2.51"}, "run_times": ["a search for a fragment's layers with the learned potential PET-MAD (104 atoms): 1,546 s on 16 vCPUs (AMD EPYC).", "anneals by molecular dynamics, and relaxations with a learned potential, and not DFT (76 atoms): 81 s on one shared H100.", "relaxations with a learned potential, and not DFT, 2 runs (76 to 82 atoms): 2 s each on one shared H100.", "rev-vdW-DF2 relaxation of a slab in our DFT code, 9 runs (76 to 82 atoms): 43 to 188 s each on 16 vCPUs (AMD EPYC).", "rev-vdW-DF2 single point on a slab in our DFT code, with a search for lower electronic states, 3 runs (76 to 82 atoms): 25 to 398 s each on 16 vCPUs (AMD EPYC).", "a search for a fragment's poses with the learned potential PET-MAD (70 atoms): 238 s on 16 vCPUs (AMD EPYC).", "a search for a fragment's poses among spectators with the learned potential PET-MAD (82 atoms): 355 s on 16 vCPUs (AMD EPYC).", "r²SCAN+rVV10 single point on a slab in our DFT code, with a search for lower electronic states, 2 runs (76 to 82 atoms): 157 to 196 s each on 16 vCPUs (AMD EPYC).", "optB88-vdW single point on a slab in our DFT code, with a search for lower electronic states, 2 runs (76 to 82 atoms): 47 to 74 s each on 16 vCPUs (AMD EPYC).", "RPBE single point on a slab in our DFT code, with a search for lower electronic states, 2 runs (76 to 82 atoms): 51 to 68 s each on 16 vCPUs (AMD EPYC).", "rev-vdW-DF2 force constants of an adsorbate by finite differences in our DFT code (82 atoms): 686 s on 16 vCPUs (AMD EPYC)."]}